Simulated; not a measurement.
{"formula": "CaPbTi2O6", "space_group": "Amm2", "property": "orbital make-up of the electronic states", "method": {"name": "r²SCAN, with Löwdin's projections of the states", "program": "our DFT code", "known_error": "In our tests on 61 crystals, our DFT code and VASP agreed within 0.05 eV on a centre and 1 point on a share nine times in ten, but another choice of orbitals often changes a share by 10 to 60% of itself, and typically moves a centre by 0.1 eV, or by 0.3 for an early metal's d and 0.7 for a metal's p."}, "notes": ["Our DFT code projects the states on free atoms' orbitals, made orthogonal by Löwdin's method, and our own script averages over energy, so counts and shares are approximate.", "A shell's centre is the mean energy of the middle 80% of its filled states, over all its element's atoms, and its marks are the means around their 10% and 90% points. Its count includes its share of the bonds, so a formally empty shell has one too.", "What a shell has below the lowest energy that is counted, as in the 2s bands of N, O and F, is left out, so its count can be short.", "Energies are from the valence-band top, and states are counted down to −12 eV, or −17 for Pb 6s. A shell may have gaps between its marks, so its centre is a mean and needn't be a level. Weight in a distant band can pull a mark far out, and the centre too.", "The shares of the highest filled and the lowest empty state are means over any states that are degenerate with them. Those within 0.3 eV can differ, since a flatter band nearby can outweigh that state.", "The rest of the states lies in shells that aren't named, such as most elements' outer s, or in no orbital, as between the atoms. Most metals' empty p shells aren't projected on, so their neighbours' counts and shares take in part of that weight.", "The empty d shell of Ca is projected on for the shares, and not for the counts.", "The d shell of Ca is wide enough to take in part of the neighbours' states, so its weight in the filled states can be too high.", "These states are calculated without spin–orbit coupling, which would split Pb 6p.", "The remaining notes are on the crystal's structure and ground state.", "The gap in r²SCAN is typically 20 to 30% too narrow, by our tests."], "values": {"filled_shells": {"Pb 6s": {"electrons_per_atom": 1.8, "centre_eV": -5.19, "lower_mark_eV": -7.2, "upper_mark_eV": -0.5}, "Pb 6p": {"electrons_per_atom": 0.9, "centre_eV": -3.18, "lower_mark_eV": -4.4, "upper_mark_eV": -0.8}, "Ti 3d": {"electrons_per_atom": 2.0, "centre_eV": -3.26, "lower_mark_eV": -4.4, "upper_mark_eV": -1.7}, "O 2p": {"electrons_per_atom": 5.0, "centre_eV": -2.48, "lower_mark_eV": -4.2, "upper_mark_eV": -0.9}}, "shares_within_0.3_eV_of_the_valence_band_top_percent": {"O 2p": 85, "Pb 6s": 9, "Pb 6p": 2, "Ti 3d": 1, "Ca 3d": 1, "the rest": 1}, "shares_within_0.3_eV_of_the_conduction_band_bottom_percent": {"Ti 3d": 95, "O 2p": 3, "Ca 3d": 1, "Pb 6p": 1}, "shares_of_the_highest_filled_state_percent": {"O 2p": 70, "Pb 6s": 23, "Pb 6p": 5, "Ti 3d": 1, "the rest": 2}, "shares_of_the_lowest_empty_state_percent": {"Ti 3d": 99, "Ca 3d": 1}}, "structure": {"cell": {"a": 3.752, "b": 7.552, "c": 8.99}, "sites": [["Ca", "2a", 0, 0, 0], ["Pb", "2a", 0, 0, 0.477], ["Ti", "4e", 0.5, 0.2453, 0.7131], ["O", "2b", 0.5, 0, 0.1842], ["O", "2b", 0.5, 0, 0.6359], ["O", "4d", 0, 0.2459, 0.6549], ["O", "4e", 0.5, 0.204, 0.9052]], "relaxed_in": "r²SCAN", "starting_structure": "a calculated one from the Materials Project"}, "ground_state": {"method": "r²SCAN", "program": "our DFT code", "energy_above_hull_meV_per_atom": 13, "magnetic_order": "none"}, "run_times": {"this_property": ["Our DFT code, r²SCAN single point with density of states, 2 runs (10 atoms, 175 k-points, 1,500-point k-mesh for the density of states): 30 to 40 s each on 16 vCPUs (Intel Xeon).", "Of these, the runs added for the analysis of the shells (methods run: r²SCAN) used 11 vCPU-minutes.", "Of these, the runs added for the analysis of the band edges (methods run: r²SCAN) used 8.0 vCPU-minutes.", "A calculation may also rest on runs that weren't added for it."]}}